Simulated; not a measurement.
{"formula": "Tl2ReBr6", "space_group": "P-1", "property": "magnetic ground state among collinear orders", "method": {"name": "r²SCAN+rVV10", "program": "dft", "known_error": "On insulators without a U in our tests, it told rightly whether a magnet has a net moment or is an antiferromagnet in 124 of 135, missed measured ordered moments by 0.4 μB on average, and gave an order to 9 of 22 that really have none. Its competing phases and elements may have used any of our builds. Put on one zero, their energies agreed within 0.13 meV per atom in nine of ten, but about one magnetic run in fifty ended in another state."}, "notes": ["The moments are spins alone, and a site's is that within a sphere whose radius is about 0.4 of its atom's shortest bond. That holds only a third to three quarters of a 4d or 5d ion's spin.", "A label such as Br1 counts that element's sites, in the structure's order.", "The values with spin–orbit coupling rest on a further run, with no atom moved and the spins started along c. All the others leave it out.", "Without a U, the gap in r²SCAN+rVV10 of a compound with moments on an open d shell can be several times too narrow.", "With spin–orbit coupling a gap in r²SCAN+rVV10 is usually too narrow, so it needn't be nearer the real one than the gap without.", "The magnetic orders were compared without spin–orbit coupling, which is strong on Re, and can change which is lowest."], "caution": "Some of these results are doubtful; see the notes after them.", "structure": {"cell": {"a": 6.043, "b": 7.199, "c": 7.202, "alpha": 60.17, "beta": 89.89, "gamma": 89.39}, "sites": [["Tl", "2i", 0.1972, 0.3307, 0.3347], ["Re", "1a", 0, 0, 0], ["Br", "2i", 0.2342, 0.3288, 0.8535], ["Br", "2i", 0.2375, 0.817, 0.3301], ["Br", "2i", 0.2379, 0.8512, 0.8175]], "relaxed_in": "r²SCAN+rVV10", "starting_structure": "a calculated one from the Alexandria database"}, "values": {"magnetic_order": "antiferromagnetic", "kind_of_order_is_decided_in_this_method": true, "net_moment_μB_per_formula_unit": 0.0, "site_moments_μB": {"Re": [1.91, -1.91], "Br1": [0.04, -0.04], "Br2": [0.04, -0.04], "Br3": [0.03, -0.03]}, "with_spin_orbit": {"sizes_of_spin_moments_μB": {"Re": 1.86}}, "without_it_on_the_same_k_points": {"sizes_of_spin_moments_μB": {"Re": 1.91}}, "list_of_orders": [{"order": "the ground state's order (spins opposed in all of the Re–Re pairs at 6.06 Å and 2/3 at 7.21 Å)", "energy_meV_per_magnetic_atom": -25}, {"order": "spins opposed in none of the Re–Re pairs at 6.06 Å and 2/3 at 7.21 Å", "energy_meV_per_magnetic_atom": -15.1}, {"order": "spins opposed in all of the Re–Re pairs at 6.06 Å and none at 7.21 Å", "energy_meV_per_magnetic_atom": -10.6}, {"order": "parallel spins", "energy_meV_per_magnetic_atom": 0}]}, "ground_state": {"method": "r²SCAN+rVV10", "program": "dft", "energy_above_hull_meV_per_atom": 26}, "notes_on_the_results": {"notes": ["By their coarse meshes of k-points, the list's energies can be several meV off.", "The crystal's relaxation began in space group C2/m with 9 atoms in the primitive cell, and didn't keep that symmetry.", "The crystal lies 26 meV per atom above another structure of this formula, one from our own calculations in space group Fm-3m.", "Spins are opposed in all of the Re–Re pairs at 6.04 Å and in all at 7.20 Å. The spins form alternating (111) layers, 4.4 Å apart. With its spins parallel, the net moment is 3.00 μB per formula unit, which counts the spin outside the spheres too.", "This is the lowest state found from 11 collinear starts. The list's distances and energies, per Re, are from rougher runs with fewer k-points, on the structure relaxed from parallel spins. With the two compared states relaxed and with the full k-points, this state lies 27 meV per Re below parallel spins. The list leaves out the state without moments, which lies at +1180.", "By our own fit to the orders' energies, the couplings compete. So a non-collinear order, which this search leaves out, is likely to be lower."]}}